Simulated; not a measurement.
{"series": "Loss of Ph from MMePh as a radical, in the gas", "what_changes": "the central atom, M", "about": "These values are gathered from the members' own records, and the series may have further members that aren't given here. A pair of members is compared in the methods that have both. The methods disagree on it if two put it in opposite orders, each by more than any stated margin, and it's otherwise too close to tell if one is within that margin. Signs are counted likewise. A percentage is null where the mean size is within the margin. Agreement between methods doesn't show that they're right.", "quantities": [{"quantity": "the reaction's enthalpy at 298 K, in kJ/mol", "methods_and_checks": ["Single points, in Gaussian bases, on PBE0-D3(BJ) structures, with shared vibrational and spin–orbit terms. CCSD(T) is in a triple-zeta basis, with MP2's correction to quadruple zeta. A member may never have been made. The check that follows covers only the members that are marked as within it. On 36 measured main-group bond enthalpies (nearly all to H, halogens or alkyls, and none of them to Ga or In), ωB97M-V is off by a mean of 10 kJ/mol (3.1%), and passes the marks that were set beforehand."], "members": [{"member": "ZnMePh", "ωB97M-V": 347.4, "PBE0-D3(BJ)": 330.9, "r²SCAN-D4": 320.6, "ωB97M(2)": 355.7, "CCSD(T)": 361.6}, {"member": "SeMePh", "ωB97M-V": 306.3, "PBE0-D3(BJ)": 306.6, "r²SCAN-D4": 292.5, "ωB97M(2)": 318.3, "CCSD(T)": 311.6}, {"member": "TeMePh", "note": "TeMe has a degenerate ground state, whose spin–orbit lowering (about 22 kJ/mol to first order) is treated only roughly, and may be missed in part or wholly. Every method shares that error.", "ωB97M-V": 259.5, "PBE0-D3(BJ)": 259.7, "r²SCAN-D4": 243.8, "ωB97M(2)": 271.9, "CCSD(T)": 266.9}], "agreement": {"margin": 4.0, "all methods": {"on_each_member's_sign": {"agree": 3, "disagree": 0}, "on_each_pair's_order": {"agree": 3, "disagree": 0}}, "PBE0-D3(BJ) against ωB97M-V": {"on_each_member's_sign": {"agree": 3, "disagree": 0}, "on_each_pair's_order": {"agree": 3, "disagree": 0}, "mean_difference": -5.33, "mean_absolute_difference_as_percent_of_the_mean_size": 1.9, "mean_absolute_difference_in_changes_between_members_as_percent_of_their_mean_size": 19.1}, "r²SCAN-D4 against ωB97M-V": {"on_each_member's_sign": {"agree": 3, "disagree": 0}, "on_each_pair's_order": {"agree": 3, "disagree": 0}, "mean_difference": -18.8, "mean_absolute_difference_as_percent_of_the_mean_size": 6.2, "mean_absolute_difference_in_changes_between_members_as_percent_of_their_mean_size": 14.8}, "ωB97M(2) against ωB97M-V": {"on_each_member's_sign": {"agree": 3, "disagree": 0}, "on_each_pair's_order": {"agree": 3, "disagree": 0}, "mean_difference": 10.9, "mean_absolute_difference_as_percent_of_the_mean_size": 3.6, "mean_absolute_difference_in_changes_between_members_as_percent_of_their_mean_size": 4.7}, "CCSD(T) against ωB97M-V": {"on_each_member's_sign": {"agree": 3, "disagree": 0}, "on_each_pair's_order": {"agree": 3, "disagree": 0}, "mean_difference": 8.97, "mean_absolute_difference_as_percent_of_the_mean_size": 2.9, "mean_absolute_difference_in_changes_between_members_as_percent_of_their_mean_size": 10.1}}}, {"quantity": "the length of the bond that breaks, in Å", "methods_and_checks": ["Relaxed in PBE0-D3(BJ), in the DFT code. On 33 measured gas-phase bond lengths, PBE0-D3(BJ) is off by a mean of 0.009 Å (0.5%), and passes the marks that were set beforehand."], "members": [{"member": "ZnMePh", "PBE0-D3(BJ)": 1.921}, {"member": "SeMePh", "PBE0-D3(BJ)": 1.901}, {"member": "TeMePh", "PBE0-D3(BJ)": 2.103}]}]}